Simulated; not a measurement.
{"material": "amorphous Hf₂P₂O₉ on GaN", "family": "amorphous insulators on GaN and silicon carbide", "design": {"channel": "GaN", "host": "P", "guest": "Hf", "share": 0.5, "nitrogen": 0}, "what": "one cell of amorphous Hf₂P₂O₉", "formula": "Hf16O72P16", "method": "Quenched from the melt with the learned potential PET-MAD, which also gave the vibrations, and relaxed with its cell in r²SCAN (our DFT code). The gap with vibrations is from one snapshot, so its difference from the gap at rest is noisy. A gap is at Γ. It passes over one filled level for every 20 anions, and up to as many empty ones that are spread over fewer than ten atoms. The optical permittivity is from r²SCAN in VASP.", "check_against_measurements": {"summary": "Barriers for holes were compared with 18 photoemission values from three groups, mostly of simple oxides on GaN. A change of insulator within one group's values was 0.63 eV off, against 1.03 eV for predicting no change, but among the metal oxides alone it was hardly better than predicting no change. Barriers for electrons failed the same check (1.6 eV off, no better than no change), and oxynitrides, the interface's own dipole and the other properties are unchecked.", "properties": {"barrier for holes": {"bar": "missed, with an error in a change of 0.63 eV, where 0.5 was allowed and predicting no change gives 1.03", "least_change_taken_as_resolved": "0.65 eV"}}, "failed": {"barrier for electrons": "an error in a change of 1.63 eV, against a bar of 0.50 and 1.60 for predicting no change"}}, "known_limit": "Against 12 measured cases on GaN and SiC, ten of this method's conduction edges were within about 0.8 eV, as often high as low. MgO's was about 3 eV too low, and that of an oxide of Al and Ti 1.5 eV too high. So a change in the barrier for electrons between insulators was no better than predicting none.", "caveats": ["By our own rule, a cell is partly crystallised if its cations' strongest Bragg peak is over half a perfect crystal's. Glassy ones have 0.15 to 0.4 of it, and some lie between.", "The hybrid's gaps of these glasses can miss those of real films by about 2 eV either way. Silica's is 9.9 eV against a measured 8.9 (Afanas'ev and Stesmans, 2000), and MgO's barriers on GaN are 2.3 eV for holes and 0.1 for electrons, against a measured 1.2 and 2.8 (Supardan and colleagues, 2019)."], "quench_ps": 13.8, "partly_crystallised": false, "density_g_cm3": 4.189, "optical_permittivity_zz": 2.532, "gap_ev": {"r2scan": 5.365, "hse06": 6.542, "dielectric_dependent_pbe0": 8.683, "dielectric_dependent_pbe0_with_vibrations": 8.347}, "cations": {"Hf": {"anions_around": 5.688, "median_bond_angstrom": 2.088}, "P": {"anions_around": 4.0, "median_bond_angstrom": 1.528}}, "largest_force_left_ev_angstrom": 0.054, "structure_from_learned_potential": {"lattice_angstrom": [[12.094, 0.0, 0.0], [0.0, 12.094, 0.0], [0.0, 0.0, 12.094]], "sites_fractional": [["O", 0.6885, 0.8558, 0.8743], ["Hf", 0.9998, 0.2598, 0.0503], ["P", 0.4714, 0.3223, 0.501], ["Hf", 0.8001, 0.4744, 0.9241], ["O", 0.9567, 0.7596, 0.1142], ["O", 0.1781, 0.5768, 0.5023], ["O", 0.1546, 0.8444, 0.4628], ["Hf", 0.5978, 0.5461, 0.135], ["Hf", 0.1659, 0.7724, 0.8466], ["O", 0.169, 0.766, 0.1669], ["O", 0.2613, 0.3796, 0.984], ["O", 0.0131, 0.5196, 0.3837], ["Hf", 0.3743, 0.2135, 0.6797], ["P", 0.0593, 0.3326, 0.6082], ["O", 0.1708, 0.6239, 0.3083], ["O", 0.1877, 0.6482, 0.7121], ["O", 0.7736, 0.4335, 0.553], ["O", 0.9093, 0.3666, 0.9722], ["P", 0.1368, 0.5293, 0.3927], ["O", 0.176, 0.3757, 0.6171], ["P", 0.7154, 0.4379, 0.6621], ["Hf", 0.6359, 0.0105, 0.8975], ["O", 0.2219, 0.6536, 0.9386], ["O", 0.9296, 0.0144, 0.7191], ["O", 0.9792, 0.4221, 0.5793], ["O", 0.6737, 0.3415, 0.8874], ["O", 0.3864, 0.3729, 0.5826], ["O", 0.099, 0.1039, 0.0839], ["O", 0.2802, 0.1733, 0.1661], ["Hf", 0.0705, 0.8996, 0.1176], ["O", 0.4773, 0.575, 0.0367], ["O", 0.4033, 0.0652, 0.7228], ["P", 0.4409, 0.4279, 0.3008], ["O", 0.2463, 0.1625, 0.5699], ["O", 0.9736, 0.6764, 0.5627], ["O", 0.7393, 0.053, 0.0193], ["O", 0.4868, 0.2055, 0.5406], ["Hf", 0.2216, 0.3053, 0.246], ["O", 0.8558, 0.6953, 0.3636], ["O", 0.2744, 0.584, 0.1371], ["O", 0.7651, 0.6439, 0.571], ["O", 0.2302, 0.9675, 0.1405], ["P", 0.6275, 0.2697, 0.7968], ["O", 0.2022, 0.1904, 0.3668], ["O", 0.9268, 0.1169, 0.9394], ["O", 0.2847, 0.0934, 0.9833], ["Hf", 0.3301, 0.539, 0.9704], ["O", 0.7238, 0.6484, 0.8949], ["O", 0.0683, 0.8244, 0.7021], ["Hf", 0.3288, 0.0025, 0.851], ["O", 0.5669, 0.4007, 0.486], ["O", 0.1553, 0.439, 0.8182], ["P", 0.9525, 0.6377, 0.0974], ["O", 0.0227, 0.2556, 0.7027], ["O", 0.0699, 0.5852, 0.1281], ["O", 0.6837, 0.3114, 0.6844], ["O", 0.7098, 0.4764, 0.0568], ["O", 0.8764, 0.5812, 0.186], ["O", 0.4333, 0.531, 0.3732], ["Hf", 0.1223, 0.7222, 0.5786], ["O", 0.0521, 0.9354, 0.3015], ["O", 0.1705, 0.0489, 0.7944], ["O", 0.4857, 0.9977, 0.9265], ["O", 0.5841, 0.7214, 0.5262], ["O", 0.8474, 0.7719, 0.7757], ["P", 0.2004, 0.3395, 0.8789], ["P", 0.0665, 0.928, 0.4239], ["P", 0.8621, 0.0725, 0.0453], ["P", 0.7325, 0.7479, 0.8225], ["O", 0.0979, 0.8686, 0.9611], ["O", 0.0872, 0.3307, 0.1663], ["Hf", 0.5154, 0.5642, 0.5308], ["O", 0.6508, 0.7323, 0.7185], ["O", 0.3536, 0.4057, 0.2134], ["Hf", 0.9147, 0.8705, 0.651], ["O", 0.7806, 0.5111, 0.353], ["Hf", 0.2709, 0.5071, 0.6875], ["O", 0.8756, 0.1709, 0.1244], ["O", 0.7508, 0.8508, 0.5823], ["O", 0.063, 0.2443, 0.5057], ["Hf", 0.8835, 0.5496, 0.4922], ["O", 0.2777, 0.2729, 0.8019], ["O", 0.5036, 0.2747, 0.7781], ["P", 0.7976, 0.6174, 0.2869], ["O", 0.1065, 0.0453, 0.4754], ["O", 0.6625, 0.147, 0.8068], ["O", 0.6893, 0.6544, 0.2296], ["O", 0.5528, 0.427, 0.2424], ["O", 0.4212, 0.3197, 0.377], ["O", 0.1943, 0.4222, 0.3676], ["P", 0.161, 0.1616, 0.4801], ["O", 0.7931, 0.4749, 0.7545], ["O", 0.9191, 0.5933, 0.9867], ["O", 0.6088, 0.5071, 0.6628], ["P", 0.2262, 0.0844, 0.0938], ["P", 0.1766, 0.6441, 0.1788], ["Hf", 0.0305, 0.1164, 0.7987], ["O", 0.3031, 0.8472, 0.8229], ["O", 0.383, 0.5968, 0.6005], ["O", 0.9617, 0.908, 0.4916], ["O", 0.9141, 0.9679, 0.0883], ["O", 0.1075, 0.2561, 0.9139], ["O", 0.3677, 0.5089, 0.8148], ["P", 0.6907, 0.7412, 0.5923]]}, "structure_after_r2scan": {"lattice_angstrom": [[12.131, -0.06, -0.469], [-0.06, 11.8, -0.083], [-0.469, -0.083, 12.491]], "sites_fractional": [["O", 0.6639, 0.8526, 0.852], ["Hf", 0.0027, 0.2705, 0.0385], ["P", 0.4895, 0.281, 0.4861], ["Hf", 0.7864, 0.4839, 0.9238], ["O", 0.946, 0.7686, 0.1409], ["O", 0.1896, 0.6005, 0.5038], ["O", 0.1483, 0.869, 0.4771], ["Hf", 0.5934, 0.5346, 0.1437], ["Hf", 0.1598, 0.792, 0.8558], ["O", 0.1666, 0.7655, 0.1634], ["O", 0.2661, 0.3773, 0.9855], ["O", 0.0219, 0.5212, 0.3939], ["Hf", 0.3608, 0.2261, 0.6637], ["P", 0.0889, 0.3424, 0.6145], ["O", 0.1671, 0.6361, 0.3124], ["O", 0.2083, 0.6754, 0.7176], ["O", 0.8106, 0.4137, 0.5669], ["O", 0.9056, 0.3818, 0.9726], ["P", 0.1451, 0.5423, 0.3992], ["O", 0.2151, 0.3663, 0.6318], ["P", 0.7455, 0.4215, 0.6643], ["Hf", 0.6219, 0.0114, 0.8877], ["O", 0.2116, 0.662, 0.9413], ["O", 0.9198, 0.0188, 0.7], ["O", 0.0259, 0.4502, 0.5996], ["O", 0.6681, 0.3459, 0.8741], ["O", 0.4069, 0.358, 0.5424], ["O", 0.095, 0.1093, 0.0852], ["O", 0.2773, 0.1803, 0.1775], ["Hf", 0.0643, 0.9045, 0.1206], ["O", 0.4613, 0.586, 0.0689], ["O", 0.3814, 0.0801, 0.7214], ["P", 0.4606, 0.3971, 0.2953], ["O", 0.2416, 0.1561, 0.5502], ["O", 0.9822, 0.6869, 0.5639], ["O", 0.7371, 0.0593, 0.0], ["O", 0.4771, 0.1677, 0.5359], ["Hf", 0.2176, 0.316, 0.2495], ["O", 0.8532, 0.6913, 0.3794], ["O", 0.2498, 0.5675, 0.1455], ["O", 0.7819, 0.63, 0.5828], ["O", 0.2252, 0.9716, 0.1516], ["P", 0.6271, 0.2717, 0.7803], ["O", 0.1775, 0.1962, 0.3561], ["O", 0.9217, 0.1198, 0.9266], ["O", 0.277, 0.0974, 0.9988], ["Hf", 0.3178, 0.5478, 0.9891], ["O", 0.7221, 0.6479, 0.869], ["O", 0.0618, 0.8322, 0.7067], ["Hf", 0.3184, 0.0348, 0.8566], ["O", 0.5941, 0.3505, 0.4884], ["O", 0.1684, 0.4359, 0.8151], ["P", 0.9336, 0.6449, 0.1175], ["O", 0.0446, 0.2571, 0.6917], ["O", 0.05, 0.5859, 0.142], ["O", 0.7071, 0.294, 0.6866], ["O", 0.6897, 0.4874, 0.0435], ["O", 0.8638, 0.5833, 0.2002], ["O", 0.4627, 0.498, 0.3727], ["Hf", 0.1295, 0.742, 0.5865], ["O", 0.0416, 0.9333, 0.3046], ["O", 0.1503, 0.047, 0.8019], ["O", 0.479, 0.0216, 0.9275], ["O", 0.5918, 0.6737, 0.5079], ["O", 0.8342, 0.79, 0.7672], ["P", 0.2075, 0.333, 0.8793], ["P", 0.0502, 0.9365, 0.4243], ["P", 0.8611, 0.0795, 0.0286], ["P", 0.7218, 0.7514, 0.8016], ["O", 0.0836, 0.8678, 0.9709], ["O", 0.0901, 0.3451, 0.157], ["Hf", 0.5159, 0.5158, 0.5369], ["O", 0.645, 0.7256, 0.6946], ["O", 0.3601, 0.395, 0.2161], ["Hf", 0.9059, 0.867, 0.6383], ["O", 0.7922, 0.497, 0.3633], ["Hf", 0.2816, 0.5279, 0.7153], ["O", 0.8788, 0.1826, 0.1038], ["O", 0.7427, 0.8337, 0.5602], ["O", 0.0737, 0.274, 0.5012], ["Hf", 0.8986, 0.5463, 0.5008], ["O", 0.2829, 0.2559, 0.8152], ["O", 0.5074, 0.2919, 0.741], ["P", 0.7948, 0.6085, 0.3027], ["O", 0.0688, 0.0679, 0.4648], ["O", 0.6446, 0.144, 0.7971], ["O", 0.6807, 0.6398, 0.2495], ["O", 0.5634, 0.3965, 0.2325], ["O", 0.4461, 0.2805, 0.359], ["O", 0.2073, 0.4366, 0.3722], ["P", 0.1476, 0.1718, 0.4675], ["O", 0.8157, 0.464, 0.7626], ["O", 0.891, 0.6086, 0.0072], ["O", 0.6363, 0.4868, 0.6538], ["P", 0.222, 0.0892, 0.1032], ["P", 0.164, 0.6426, 0.1856], ["Hf", 0.0168, 0.1227, 0.7902], ["O", 0.2961, 0.8727, 0.8503], ["O", 0.4005, 0.5635, 0.6212], ["O", 0.9495, 0.9083, 0.4851], ["O", 0.91, 0.9732, 0.0752], ["O", 0.1042, 0.2603, 0.9074], ["O", 0.3741, 0.5274, 0.8451], ["P", 0.6917, 0.7182, 0.5779]]}, "run_times": ["r²SCAN and HSE06 on the channel's crystal in our DFT code (4 atoms): 11 s on 16 vCPUs (Intel Xeon).", "melt, quench and vibrations of the glass with PET-MAD, 6 runs (104 atoms): 1,494 to 1,848 s each on 4 vCPUs (AMD EPYC).", "r²SCAN relaxation of the glass in our DFT code, 6 runs (104 atoms): 165 to 645 s each on 16 vCPUs (AMD EPYC, Intel Xeon).", "levels of the glass in our DFT code, once with HSE06 and twice with dielectric-dependent PBE0, 6 runs (104 atoms): 415 to 674 s each on 16 vCPUs (AMD EPYC, Intel Xeon).", "melt and quench of the insulator on the channel with PET-MAD, 10 runs (281 atoms): 1,276 to 2,698 s each on 16 vCPUs (AMD EPYC).", "r²SCAN relaxation of the stack in our DFT code, 10 runs (371 atoms): 486 to 1,045 s each on 16 vCPUs (AMD EPYC, Intel Xeon)."]}